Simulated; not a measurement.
{"formula": "Bi12TiO20", "space_group": "I23", "property": "the paramagnet's gap, local moments and mass enhancement, from its d electrons' repulsion", "method": {"name": "DFT+DMFT, starting from the crystal as relaxed in r²SCAN", "program": "w2dynamics 1.1.5; Quantum ESPRESSO 7.5; TRIQS 4.0.2", "settings": {"double_counting": "following", "kelvin": 600, "anion_u": true}, "run_in": "r²SCAN+DMFT at 600 K", "by_quantity": ["band gap: r²SCAN+DMFT at 600 K, paramagnetic"], "in_general": "Dynamical mean-field theory solves open d shells' density–density repulsion by quantum Monte Carlo, without magnetic order, spin–orbit coupling or correlations between atoms. It starts from DFT, with a fixed U lowering anions' p levels. U is from linear response (±0.5 eV), and J 70% of the atom's. Gaps are mostly within 1 eV of measurement (Fe₂O₃'s is nearly doubled), γ within about threefold. Some Mott insulators stay metallic. Its bands are r²SCAN's, or PBEsol's if that loop fails, lets a d count run away or loses a high spin. In our tests its gaps on r²SCAN's and PBEsol's bands differed by up to about 0.8 eV, either way. On r²SCAN's its γ was lower in 9 of 10 metals, typically by 15%, and so further below measurement in 8. On r²SCAN's bands over a third of the high-spin oxides of Mn, Fe and Co didn't settle, and so got no values. On PBEsol's, the fluoride MnF₂'s gap is 2 to 4 eV too narrow. Quantum ESPRESSO gives the bands and U. TRIQS gives the orbitals and lattice sums, and w2dynamics the Monte Carlo, which TRIQS repeats. Our own scripts run the loop, fit the self-energy, and derive gaps, masses and γ.", "caveats": ["A broad band may give none, though it holds many states. The gap is found from a self-energy that is continued from imaginary frequencies, so gaps that differ by under about 0.4 eV may differ only by noise.", "Hund's coupling, the double counting and the use of a U on anions were chosen here to suit measured gaps, masses and heat capacities, perhaps including this crystal's."]}, "notes": ["DFT+DMFT of the paramagnet at 600 K, by w2dynamics and TRIQS on Quantum ESPRESSO's r²SCAN bands without spin (with a GGA's pseudopotentials). The p levels are lowered by a fixed U, from linear response in other compounds: 8 eV on O. The d shells have U from linear response in PBEsol and J at 70% of the free atom's: 4.4 and 0.57 eV for Ti."], "structure": {"cell": {"a": 10.217}, "sites": [["Bi", "24f", 0.0159, 0.1769, 0.3189], ["Ti", "2a", 0, 0, 0], ["O", "8c", 0.1932, 0.1932, 0.1932], ["O", "8c", 0.3967, 0.3967, 0.3967], ["O", "24f", 0.0125, 0.3667, 0.7478]], "relaxed_in": "r²SCAN", "starting_structure": "a calculated one from the Materials Project"}, "values": {"paramagnet's_state_by_DMFT_(insulator_semimetal_bad_metal_damped_metal_or_Fermi_liquid)": "insulator", "paramagnet's_gap_by_DMFT_in_eV": 4.0, "magnetic_ions'_share_of_the_states_at_the_poorer_edge_of_the_gap_by_DMFT_taken_as_0_if_there_is_no_gap_or_a_wide_band_sets_it_in_%": 0, "mass_enhancement_by_DMFT": null, "electronic_heat_capacity_coefficient_γ_by_DMFT_per_formula_unit_in_mJ/(mol_K²)": null, "paramagnet's_largest_lasting_local_moment_along_one_axis_by_DMFT_in_μB": 0.0, "largest_instantaneous_local_moment_along_one_axis_by_DMFT_in_μB": 1.21}, "notes_on_the_results": {"notes": ["The paramagnet is an insulator, with a gap of 4.0 eV, where the bands have a gap of 4.0 eV. In their nearest 0.5 eV, the main bodies of states are 0% Ti d on the filled side and 2% Ti d on the empty one.", "Ti's d shell holds 1.64 electrons with its share of the bonds (1.88 in the bands), and that number fluctuates by ±0.97. Electrons in each orbital, lowest level first: e 0.28 × 2; t₂ 0.36 × 3.", "Ti's moment is 1.21 μB at any instant, as a root mean square along one axis, and 0.02 μB of that lasts rather than being screened. Its d states peak at about −4.4, +3.6 and +4.8 eV from the middle of the gap. Peaks that lie over 1 eV away are rough, and may merge. A broad band may give none, though it holds many states. The gap is found from a self-energy that is continued from imaginary frequencies, so gaps that differ by under about 0.4 eV may differ only by noise."]}, "run_times": {"this_calculation": ["Quantum ESPRESSO, DFPT@PBEsol linear-response Hubbard U with its ground state (33 atoms, 1 perturbed atom, coarse k- and q-meshes): 4.7 min on 16 vCPUs (AMD EPYC)."]}}